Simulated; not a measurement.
{"formula": "Li2VO(P2O7)", "space_group": "P2_1/c", "property": "refractive index and optical absorption", "method": {"name": "r²SCAN+U by independent particles, moved to HSE06's gap, without excitons, local fields, phonons or spin–orbit coupling", "program": "dft", "known_error": "We have no test on magnets, and in our tests on 54 other crystals with direct gaps over 1.2 eV, it missed the refractive index measured below the gap by 3% on average."}, "notes": ["In a magnet one shift for all transitions is crude, and those within an ion's own shell, which colour many such crystals, are missing.", "The onsets share the error of HSE06's gap. In our tests on seven magnetic oxides of Ti or V, HSE06's gap was 0.9 to 2.2 eV wider than the measured one.", "Coordinates of k are in the reciprocal axes of the conventional cell.", "The remaining notes are on the crystal's structure and ground state.", "r²SCAN+U can choose the wrong magnetic order, or give one to a crystal that really has none.", "A U can give moments to a compound with one d electron that really has none, as it does the metal SrVO₃, and VO₂, whose ions really pair."], "values": {"refractive_index_at_long_wavelengths": 1.7, "electronic_permittivity": 2.88, "refractive_index_at_589_nm": 1.72, "refractive_index_at_589_nm_by_polarisation": {"at 27° from c": 1.67, "along b": 1.74, "at 34° from a": 1.74}, "birefringence_at_long_wavelengths": 0.068, "birefringence_at_589_nm": 0.075, "abbe_number": 49, "onset_of_direct_absorption_at_1_per_μm_eV": 4.31, "onset_above_band_gap_eV": 0.08, "onset_of_direct_absorption_at_10_per_μm_eV": 5.86, "direct_absorption_at_589_nm_per_μm": 0, "efficiency_of_an_ideal_solar_cell_0.5_μm_thick_by_direct_absorption_percent": 0.0}, "structure": {"cell": {"a": 7.442, "b": 12.5, "c": 6.177, "beta": 97.9}, "sites": [["Li", "4e", 0.0571, 0.1142, 0.4581], ["Li", "4e", 0.4038, 0.2429, 0.2997], ["V", "4e", 0.2745, 0.581, 0.7527], ["P", "4e", 0.1371, 0.1426, 0.9661], ["P", "4e", 0.3299, 0.5247, 0.2624], ["O", "4e", 0.0278, 0.6428, 0.7108], ["O", "4e", 0.1209, 0.0734, 0.1625], ["O", "4e", 0.1993, 0.5366, 0.0479], ["O", "4e", 0.2135, 0.2466, 0.5171], ["O", "4e", 0.278, 0.5992, 0.436], ["O", "4e", 0.3001, 0.0944, 0.8433], ["O", "4e", 0.4006, 0.6814, 0.8382], ["O", "4e", 0.4733, 0.0322, 0.2715]], "relaxed_in": "r²SCAN+U (U = 1 eV on V)", "starting_structure": "a calculated one from the Materials Project"}, "ground_state": {"method": "r²SCAN+U", "program": "dft", "energy_above_hull_meV_per_atom": 33, "magnetic_order": "antiferromagnetic"}, "notes_on_the_results": {"notes": ["Every transition is moved up by 1.72 eV, which makes the least direct gap 4.29 eV, as in HSE06. The band gap in HSE06 is 4.23 eV, and without phonons nothing is absorbed between the two.", "The transition across r²SCAN+U's least direct gap, at the zone-boundary point k = (0.5, 0, 0), is forbidden or nearly so: its Kane energy 2|p|²/m is under 0.01 eV. No transition at that point up to 3.0 eV higher has a mean Kane energy of 1 eV.", "Some polarisation reaches 1 per μm at 4.29 eV, and each has done so by 5.54 eV. But they don't all reach it at once until 5.82 eV.", "Up to 11 eV, the mean ε₂, smoothed by 0.1 eV, has 5 peaks, of which the lowest in energy and the most prominent are 2.0 at 7.4 eV, 2.3 at 9.2 eV, 1.8 at 10.0 eV and 1.7 at 10.7 eV."]}, "run_times": {"this_property": ["HSE06 single point with band energies (52 atoms, 20 k-points, bands at 6 k-points, spin-polarised): 97 s on 32 vCPUs (AMD EPYC).", "r²SCAN+U single point with independent-particle optics (52 atoms, 72 k-points, 307 bands, k·p interpolation between the k-points, spin-polarised): 5.5 min on 16 vCPUs (AMD EPYC).", "r²SCAN+U single point with independent-particle optics (52 atoms, 72 k-points, 1 k-point for the optics, 95 empty bands, spin-polarised): 4.3 min on 16 vCPUs (AMD EPYC).", "Together these used 3.5 vCPU-hours."]}}